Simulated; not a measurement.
{"material": "amorphous Si₆₁Ti₁₈P₁₄Zr₇ oxide", "family": "silicate glasses and oxynitrides", "design": {"base": "Si", "second": "Zr", "second_percent": 7, "third": "P", "third_percent": 14, "fourth": "Ti", "fourth_percent": 18, "nitrogen": 0}, "nominal_atomic_percent": {"O": 67.43, "P": 4.56, "Si": 19.87, "Ti": 5.86, "Zr": 2.28}, "method": "One cell of this glass, which learned potentials quenched from the melt and DFT then relaxed. One cell's values scatter about the glass's. Springs kept the hot anions from pairing. So fast a quench leaves more disorder than a real glass has, and the composition may really crystallise or unmix. VASP then calculated the cells in r²SCAN+rVV10 at one k-point, without spin. A cell counts as relaxed if no force is over 0.15 eV/Å. A learned potential proposes how the ions follow a strain or a field, and directions in which it slides are pinned. That can leave one cell's modulus a fifth too high. The moduli are Voigt's averages, an upper bound. Neighbours are counted within 1.32 times the cation's usual distance to its three nearest anions, and their means are over the cations. The mean bond length averages each kind of bond's median. The formation energy is from the elements' crystals and molecules, whose runs had their own cutoff and k-meshes, with no correction. The electrons' responses are plain r²SCAN's. The spectrum is of independent electrons on a finer mesh, with the empty bands raised by HSE06's shift. Tauc's line is fitted where α is 30,000 to 200,000 per cm, and no gap is given where it ends well below the cells' lowest transitions. The index is at 633 nm, from ε∞ in a finite field, with that spectrum's dispersion.", "check_against_measurements": {"summary": "Against measurements on dense films and bulk glasses of oxides and oxynitrides, this method's mean error, and its root-mean-square error in a change, were: density 1% low and 5% (45 cases); Young's modulus 18% low and 21% (29 cases); index 1% high and 3% (34 cases); dielectric constant κ 3% low and 37% (76 cases); Tauc gap 13% low and 23% (31 cases, and 1 with no value). Over amorphous materials of all sorts, they were 1% high and 2% for 50 bond lengths, and 1% high and 13% for 53 coordination numbers. No formation energy or thermal conductivity was compared.", "properties": {"density": {"bar": "met", "least_change_taken_as_resolved": "12%"}, "Young's modulus": {"bar": "missed, with an error in a change of 21% (23% among films), against a bar of 11% and 64% for predicting no change", "least_change_taken_as_resolved": "26%"}, "refractive index": {"bar": "missed, with an error in a change of 4.1% among films, against a bar of 3.5% and 19% for predicting no change", "least_change_taken_as_resolved": "7%"}, "dielectric constant κ": {"bar": "missed, with an error in a change of 37% (45% among films), against a bar of 15% and 90% for predicting no change", "least_change_taken_as_resolved": "57%"}, "Tauc gap": {"bar": "missed, with an error in a change of 23%, against a bar of 9% and 39% for predicting no change", "least_change_taken_as_resolved": "26%"}, "mean bond length": {"bar": "missed, with an error in a change of 2.7% among films, against a bar of 2% and 22% for predicting no change", "least_change_taken_as_resolved": "4%"}, "mean coordination number": {"bar": "missed, with an error in a change of 13% (15% among films), against a bar of 10% and 69% for predicting no change", "least_change_taken_as_resolved": "17%"}}}, "atoms_in_the_cell": {"O": 69, "P": 6, "Si": 20, "Ti": 5, "Zr": 2}, "density_g_per_cm3": 2.569, "mean_coordination": 4.303, "mean_bond_length_angstrom": 1.686, "formation_energy_ev_per_atom": -2.923, "static_dielectric_constant": 5.582, "refractive_index": 1.608, "tauc_gap_ev": 4.224, "electronic_dielectric_constant": 2.53, "hse06_gap_between_levels_at_gamma_ev": 4.305, "failures": ["It gave no elastic constants. They came out unstable, which this method's noise can cause."], "structure_from_the_learned_potential": {"cubic_cell_side_angstrom": 11.359, "positions_angstrom": {"O": [[9.53, 2.367, 4.799], [3.02, 7.037, 2.341], [11.303, 11.11, 5.05], [0.432, 2.098, 6.39], [7.987, 7.233, 8.771], [11.34, 3.853, 10.761], [10.488, 7.651, 7.887], [1.727, 9.373, 2.026], [5.199, 4.613, 0.852], [1.239, 6.923, 6.77], [9.177, 4.788, 3.273], [10.961, 10.722, 10.258], [4.8, 2.236, 11.31], [0.621, 5.922, 9.199], [9.585, 1.259, 0.423], [2.952, 2.932, 1.403], [9.727, 8.475, 10.197], [7.171, 9.197, 3.013], [5.742, 3.018, 8.997], [0.285, 0.356, 2.65], [10.232, 9.556, 1.216], [3.624, 9.717, 8.081], [7.622, 5.652, 1.521], [5.507, 2.531, 2.425], [7.472, 0.171, 1.594], [8.174, 7.02, 4.025], [6.25, 6.549, 6.541], [2.021, 6.048, 4.42], [6.435, 10.201, 7.334], [7.645, 8.874, 5.66], [5.764, 7.192, 0.62], [5.261, 0.408, 9.499], [4.393, 1.641, 4.638], [0.937, 1.375, 0.074], [5.651, 4.094, 6.644], [8.345, 11.204, 6.01], [11.067, 3.764, 8.097], [10.127, 5.939, 1.26], [6.92, 5.424, 10.385], [9.616, 9.295, 3.981], [4.205, 2.081, 7.239], [7.032, 1.888, 4.481], [1.493, 8.392, 9.005], [1.047, 8.892, 4.887], [10.336, 6.063, 5.291], [5.51, 9.785, 1.136], [3.054, 0.5, 2.597], [3.457, 8.424, 0.184], [1.271, 5.252, 2.218], [5.531, 8.948, 10.018], [8.419, 10.547, 10.791], [1.884, 2.101, 3.999], [9.462, 5.231, 9.651], [9.506, 1.913, 7.466], [2.018, 11.021, 9.611], [1.03, 7.278, 0.639], [1.17, 10.228, 7.236], [0.102, 2.757, 2.245], [6.809, 1.961, 7.091], [7.847, 4.833, 5.502], [0.01, 7.372, 3.104], [5.682, 11.308, 3.33], [2.59, 11.086, 5.167], [8.767, 9.56, 7.838], [7.61, 4.816, 7.909], [7.264, 1.608, 10.665], [9.083, 3.693, 1.037], [0.227, 1.484, 8.853], [3.674, 4.701, 3.085]], "P": [[10.968, 2.266, 7.64], [5.505, 2.692, 7.459], [6.781, 5.201, 6.631], [7.796, 9.98, 6.702], [8.989, 4.994, 1.76], [2.592, 5.675, 3.016]], "Si": [[10.976, 4.687, 9.45], [1.229, 10.336, 5.642], [8.924, 5.732, 4.612], [2.311, 8.11, 1.276], [2.076, 9.826, 8.512], [0.234, 6.471, 1.795], [5.692, 1.542, 3.688], [0.663, 7.223, 8.243], [9.24, 8.232, 8.695], [0.712, 0.495, 10.078], [8.141, 0.593, 0.19], [5.756, 1.82, 10.125], [7.988, 5.684, 9.225], [9.873, 9.839, 11.056], [4.561, 3.16, 1.273], [3.034, 0.94, 4.189], [6.473, 10.436, 2.252], [6.307, 5.695, 0.492], [5.07, 8.578, 0.168], [8.202, 8.633, 4.105]], "Ti": [[5.218, 10.166, 8.738], [8.223, 1.719, 5.86], [10.72, 2.641, 0.641], [1.802, 1.622, 1.904], [0.617, 7.028, 5.054]], "Zr": [[11.295, 9.756, 2.931], [11.273, 1.639, 4.295]]}}, "structure_relaxed_by_dft": {"cubic_cell_side_angstrom": 11.369, "positions_angstrom": {"O": [[9.537, 2.367, 4.803], [3.018, 7.037, 2.328], [11.302, 11.143, 5.069], [0.422, 2.106, 6.401], [8.0, 7.239, 8.751], [11.35, 3.861, 10.777], [10.51, 7.67, 7.882], [1.73, 9.382, 2.037], [5.212, 4.626, 0.864], [1.258, 6.938, 6.766], [9.184, 4.804, 3.271], [10.964, 10.729, 10.271], [4.809, 2.252, 11.336], [0.622, 5.926, 9.195], [9.594, 1.266, 0.422], [2.945, 2.932, 1.396], [9.73, 8.476, 10.2], [7.188, 9.217, 3.035], [5.741, 3.01, 9.004], [0.291, 0.353, 2.658], [10.236, 9.553, 1.214], [3.633, 9.718, 8.09], [7.638, 5.667, 1.517], [5.495, 2.542, 2.446], [7.492, 0.172, 1.606], [8.173, 7.024, 4.042], [6.239, 6.53, 6.524], [2.013, 6.056, 4.406], [6.458, 10.229, 7.35], [7.667, 8.883, 5.684], [5.77, 7.205, 0.611], [5.245, 0.407, 9.525], [4.394, 1.628, 4.653], [0.935, 1.372, 0.07], [5.676, 4.066, 6.648], [8.36, 11.217, 6.013], [11.063, 3.756, 8.119], [10.131, 5.95, 1.258], [6.935, 5.435, 10.396], [9.635, 9.293, 4.0], [4.244, 2.04, 7.245], [7.038, 1.893, 4.496], [1.497, 8.399, 9.014], [1.016, 8.899, 4.889], [10.345, 6.074, 5.299], [5.53, 9.794, 1.144], [3.056, 0.499, 2.6], [3.466, 8.451, 0.186], [1.268, 5.266, 2.201], [5.548, 8.974, 10.024], [8.424, 10.557, 10.805], [1.89, 2.093, 4.0], [9.473, 5.242, 9.655], [9.508, 1.912, 7.475], [2.014, 11.031, 9.619], [1.028, 7.298, 0.63], [1.172, 10.235, 7.242], [0.116, 2.758, 2.25], [6.841, 1.954, 7.118], [7.864, 4.824, 5.516], [0.004, 7.381, 3.102], [5.686, 11.325, 3.331], [2.574, 11.079, 5.156], [8.786, 9.578, 7.843], [7.602, 4.822, 7.917], [7.264, 1.604, 10.678], [9.099, 3.699, 1.049], [0.212, 1.475, 8.856], [3.66, 4.703, 3.067]], "P": [[10.968, 2.267, 7.651], [5.531, 2.673, 7.468], [6.786, 5.192, 6.632], [7.814, 9.999, 6.713], [8.998, 5.006, 1.76], [2.583, 5.683, 3.006]], "Si": [[10.986, 4.695, 9.461], [1.208, 10.342, 5.645], [8.93, 5.735, 4.623], [2.315, 8.124, 1.272], [2.08, 9.833, 8.518], [0.228, 6.488, 1.785], [5.695, 1.546, 3.703], [0.673, 7.229, 8.24], [9.255, 8.241, 8.69], [0.703, 0.493, 10.082], [8.15, 0.594, 0.195], [5.753, 1.823, 10.146], [7.998, 5.693, 9.227], [9.875, 9.838, 11.061], [4.558, 3.18, 1.289], [3.036, 0.929, 4.197], [6.488, 10.447, 2.264], [6.318, 5.709, 0.491], [5.082, 8.597, 0.166], [8.213, 8.636, 4.124]], "Ti": [[5.226, 10.184, 8.742], [8.238, 1.721, 5.866], [10.728, 2.645, 0.645], [1.806, 1.611, 1.896], [0.614, 7.036, 5.06]], "Zr": [[11.296, 9.759, 2.922], [11.29, 1.651, 4.298]]}}, "run_times": ["melt and quench on the learned potential PET-MAD-S 1.6 (with VASP's single points, to correct its pressure), 6 runs (98 to 102 atoms): 6,353 to 11,999 s each on 4 vCPUs (AMD EPYC).", "r²SCAN+rVV10 relaxation in VASP, 6 runs (98 to 102 atoms): 330 to 1,077 s each on 16 vCPUs (AMD EPYC).", "r²SCAN response to a field in VASP, 4 runs (98 to 102 atoms): 1,344 to 2,143 s each on 16 vCPUs (AMD EPYC).", "r²SCAN+rVV10 force constants in VASP, 4 runs (98 to 102 atoms): 536 to 916 s each on 16 vCPUs (AMD EPYC).", "r²SCAN+rVV10 elastic constants in VASP, 5 runs (98 to 101 atoms): 759 to 1,247 s each on 16 vCPUs (AMD EPYC, Intel Xeon).", "HSE06 levels in VASP, 4 runs (98 to 102 atoms): 136 to 199 s each on 16 vCPUs (AMD EPYC, Intel Xeon).", "r²SCAN optical spectrum in VASP, 4 runs (98 to 102 atoms): 550 to 1,070 s each on 16 vCPUs (AMD EPYC).", "r²SCAN response to a field in VASP (again, by damped steps, as the Born charges had missed their sum rule), 2 runs (98 to 102 atoms): 1,804 to 2,751 s each on 16 vCPUs (AMD EPYC).", "r²SCAN+rVV10 elastic constants in VASP, with no result: 993 s on 16 vCPUs (AMD EPYC)."]}